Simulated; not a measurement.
{"formula": "PdUSe4", "space_group": "P2/m", "property": "band gap", "method": {"name": "HSE06, without phonons or spin–orbit coupling", "program": "dft", "known_error": "We have no test on such magnets, and in our tests on four magnetic dioxides of actinides HSE06 missed the measured gap by 0.3 eV on average."}, "notes": ["Whether the gap is direct is judged in the zone of the magnetic cell, which is twice as large as the crystal's primitive cell and folds its bands.", "HSE06 with spin–orbit coupling isn't set up here for magnets.", "Spin–orbit coupling, which is left out, splits a partly filled f shell, and may change this gap markedly.", "The remaining notes are on the crystal's structure and ground state.", "A partly filled 5f shell has several states in r²SCAN, and a calculation can end in one that is up to 0.1 eV per atom above the lowest, with another gap and another ranking of the magnetic orders.", "The ground state's moments on uranium are the spins alone, without the orbital moments that spin–orbit coupling brings. The real moments on uranium, and their order, may be quite different, or they may vanish.", "r²SCAN puts the filled 5f levels of uranium too high and the empty ones too low, which can close a gap.", "r²SCAN+rVV10 can give a metal moments that are too large, or that the real one lacks, and can choose the wrong order."], "structure": {"cell": {"a": 6.039, "b": 3.936, "c": 6.213, "beta": 95.88}, "sites": [["Pd", "1a", 0, 0, 0], ["U", "1e", 0.5, 0.5, 0], ["Se", "2m", 0.3184, 0, 0.7252], ["Se", "2n", 0.1495, 0.5, 0.2425]], "relaxed_in": "r²SCAN+rVV10", "starting_structure": "a calculated one from the Alexandria database"}, "values": {"band_gap_eV": 0.17, "gap_type": "indirect", "least_direct_gap_eV": 0.32, "band_gap_with_spin_orbit_eV": null}, "ground_state": {"method": "r²SCAN+rVV10", "program": "dft", "energy_above_hull_meV_per_atom": 91, "band_gap_eV": 0.0, "band_gap_with_spin_orbit_eV": 0.0, "magnetic_order": "antiferromagnetic"}, "run_times": {"this_property": ["HSE06 single point with band energies, 3 runs (12 atoms, 50 k-points, spin-polarised): from 36 min (bands at 11 k-points) to 58 min (bands at 5 k-points) on 16 vCPUs (Intel Xeon), summing to 2.3 h.", "PBEsol+U single point, 2 runs (12 atoms, 9 k-points, spin-polarised): 29 s to 2.1 min each on 4 vCPUs (Intel Xeon).", "PBEsol+U search for the lowest filling of the orbitals (12 atoms, 9 k-points, spin-polarised, light settings): 5.2 min on 4 vCPUs (Intel Xeon).", "Together these used 38 vCPU-hours."]}}